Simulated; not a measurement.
{"formula": "Ni3ZnSi2", "space_group": "P6/mmm", "property": "band gap", "method": {"name": "HSE06, without phonons or spin–orbit coupling", "program": "dft", "known_error": "In our tests HSE06 closed several narrow gaps, of up to 0.3 eV, and an optical one of 0.75 eV. A zero can also be false where the real crystal has a lower symmetry."}, "structure": {"cell": {"a": 4.917, "c": 3.685}, "sites": [["Ni", "3f", 0.5, 0, 0], ["Zn", "1a", 0, 0, 0], ["Si", "2d", "1/3", "2/3", 0.5]], "relaxed_in": "r²SCAN", "starting_structure": "a calculated one from the Alexandria database"}, "values": {"band_gap_eV": 0.0}, "ground_state": {"method": "r²SCAN", "program": "dft", "energy_above_hull_meV_per_atom": 31, "band_gap_eV": 0.0, "magnetic_order": "none"}, "notes_on_the_results": {"notes": ["The remaining notes are on the crystal's structure and ground state.", "Another structure of this formula, one from the Materials Project in space group P1, lies 16 meV per atom below the crystal."]}, "run_times": {"this_property": ["HSE06 single point with band energies (6 atoms, 288 k-points, bands at 5 k-points): 23 s on 16 vCPUs (Intel Xeon)."]}}